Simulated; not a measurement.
{"formula": "C14H9F3N4O", "space_group": "P-1", "property": "refractive index and optical absorption", "method": {"name": "r²SCAN+rVV10 by independent particles, moved to HSE06's gap, without excitons, local fields, phonons or spin–orbit coupling", "program": "dft", "known_error": "In our tests on three crystals of molecules or rare-gas atoms the refractive index was 6 to 9% too high, partly because their relaxed cells are denser than the measured ones."}, "notes": ["Local fields, which are strong in a molecule or a molecular ion, would lower the index most along its bonds, and can halve the birefringence, though they hardly changed a carbonate's.", "The onsets rest on HSE06's gap, which is too narrow in such crystals, and leave out excitons, which lower a real edge and so take back much of that error, or reverse it. In our two tests, that gap lay 0.3 and 0.4 eV above the measured edge of absorption.", "Coordinates of k are in the reciprocal axes of the conventional cell.", "The remaining notes are on the crystal's structure and ground state.", "In a crystal of molecules, the gap in r²SCAN+rVV10 was typically 35 to 45% narrower than by G₀W₀ in our tests."], "structure": {"cell": {"a": 7.601, "b": 7.88, "c": 10.44, "alpha": 86.35, "beta": 76.98, "gamma": 86.1}, "sites": [["C", "2i", 0.0543, 0.2213, 0.418], ["C", "2i", 0.0675, 0.4946, 0.7163], ["C", "2i", 0.1041, 0.5014, 0.3123], ["C", "2i", 0.1166, 0.7729, 0.6096], ["C", "2i", 0.1166, 0.2711, 0.0414], ["C", "2i", 0.1233, 0.1142, 0.1022], ["C", "2i", 0.1642, 0.3572, 0.3788], ["C", "2i", 0.1766, 0.6311, 0.6776], ["C", "2i", 0.218, 0.6466, 0.278], ["C", "2i", 0.2733, 0.371, 0.0142], ["C", "2i", 0.2878, 0.0543, 0.136], ["C", "2i", 0.3802, 0.6699, 0.3177], ["C", "2i", 0.4285, 0.8302, 0.27], ["C", "2i", 0.4217, 0.0786, 0.6995], ["H", "2i", -0.0062, 0.3267, 0.0158], ["H", "2i", 0.008, 0.036, 0.1273], ["H", "2i", 0.1026, 0.1114, 0.4707], ["H", "2i", 0.1139, 0.3839, 0.769], ["H", "2i", 0.2028, 0.8786, 0.5787], ["H", "2i", 0.2972, 0.3507, 0.4008], ["H", "2i", 0.3068, 0.6287, 0.704], ["H", "2i", 0.4493, 0.5863, 0.3782], ["H", "2i", 0.4617, 0.6389, 0.9606], ["O", "2i", 0.281, 0.5179, 0.962], ["N", "2i", 0.1715, 0.7839, 0.2089], ["N", "2i", 0.2999, 0.8954, 0.2042], ["N", "2i", 0.4228, 0.2927, 0.0509], ["N", "2i", 0.4334, 0.1392, 0.1103], ["F", "2i", 0.2842, 0.0492, 0.8026], ["F", "2i", 0.3499, 0.1746, 0.6102], ["F", "2i", 0.4798, 0.9284, 0.6453]], "relaxed_in": "r²SCAN+rVV10", "starting_structure": "a measured one from the Crystallography Open Database"}, "values": {"refractive_index_at_long_wavelengths": 1.82, "electronic_permittivity": 3.33, "refractive_index_at_589_nm": 1.9, "refractive_index_at_589_nm_by_polarisation": {"at 33° from c": 1.52, "at 17° from a": 1.89, "at 26° from b": 2.23}, "birefringence_at_long_wavelengths": 0.597, "birefringence_at_589_nm": 0.711, "abbe_number": 13, "onset_of_direct_absorption_at_1_per_μm_eV": 3.5, "onset_above_band_gap_eV": 0.14, "onset_of_direct_absorption_at_10_per_μm_eV": 3.55, "direct_absorption_at_589_nm_per_μm": 0, "efficiency_of_an_ideal_solar_cell_0.5_μm_thick_by_direct_absorption_percent": 1.2}, "ground_state": {"method": "r²SCAN+rVV10", "program": "dft", "energy_above_hull_meV_per_atom": 329, "magnetic_order": "none"}, "notes_on_the_results": {"notes": ["Every transition is moved up by 0.78 eV, which makes the least direct gap 3.50 eV, as in HSE06. The band gap in HSE06 is 3.36 eV, and without phonons nothing is absorbed between the two.", "The transition across r²SCAN+rVV10's least direct gap, at a point near k = (0.17, 0.17, 0.28), is weak: its Kane energy 2|p|²/m is 0.19 eV, as a mean over polarisations. The first transition at that point whose mean Kane energy is 1 eV or more lies 1.57 eV higher. But absorption is strong just above that gap, so the transition across the least direct gap doesn't describe the edge.", "Some polarisation reaches 1 per μm at 3.50 eV, and at 3.60 eV all of them do, a spread of 0.09 eV. The first polarisation lies at 42° from b and the last at 31° from c, 88° apart.", "Up to 11 eV, the mean ε₂, smoothed by 0.1 eV, has 6 peaks, of which the lowest in energy and the most prominent are 3.3 at 4.2 eV, 2.7 at 5.2 eV, 4.0 at 6.1 eV and 1.5 at 7.6 eV.", "The remaining notes are on the crystal's structure and ground state.", "Its volume ends 8% smaller and its cell's c ends 7% shorter than in the measured structure from which it began. The calculation leaves out thermal and zero-point expansion."]}, "run_times": {"this_property": ["HSE06 single point with band energies (62 atoms, 18 k-points, bands at 7 k-points): 31 s on 32 vCPUs (AMD EPYC).", "r²SCAN+rVV10 single point with independent-particle optics (62 atoms, 32 k-points, 260 bands, k·p interpolation between the k-points): 57 s on 16 vCPUs (Intel Xeon).", "r²SCAN+rVV10 single point with independent-particle optics (62 atoms, 32 k-points, 1 k-point for the optics, 87 empty bands): 42 s on 16 vCPUs (Intel Xeon).", "Together these used 43 vCPU-minutes."]}}